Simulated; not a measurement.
{"formula": "C22H27Cl2NSn", "space_group": "C2", "property": "Bader charges", "method": {"name": "r²SCAN+rVV10, with Bader's analysis of the density", "program": "our DFT code", "known_error": "In our tests on over 100 crystals, our DFT code's and VASP's mean charges of an element differed by 0.01 e in the median, and by about 0.3 e at most, in perchlorates, where our DFT code's match a calculation with all the electrons."}, "notes": ["Sites are numbered by element in the order of the structure's list, and are given only where an element's atoms differ by 0.05 e or more.", "A Bader charge is not an oxidation state: in a salt it's usually smaller, and in an alloy it also counts how the atoms share the space.", "Our own script averages the atoms' charges, and gives any maximum of the density on a bond between two like atoms of a non-metal or metalloid to those atoms.", "The values leave out spin–orbit coupling.", "The remaining notes are on the crystal's structure and ground state.", "In a crystal of molecules, the gap in r²SCAN+rVV10 was typically 35 to 45% narrower than by G₀W₀ in our tests."], "structure": {"cell": {"a": 14.344, "b": 9.62, "c": 10.13, "beta": 131.44}, "sites": [["N", "2a", 0, 0.0129, 0], ["H", "2b", 0, 0.0587, 0.5], ["H", "4c", 0.0016, 0.1659, 0.1509], ["H", "4c", 0.0408, 0.8597, 0.8961], ["H", "4c", 0.0403, 0.4673, 0.8536], ["H", "4c", 0.1164, 0.0324, 0.2747], ["H", "4c", 0.1349, 0.1658, 0.1708], ["H", "4c", 0.1391, 0.8585, 0.1308], ["H", "4c", 0.1594, 0.4437, 0.5215], ["H", "4c", 0.1307, 0.5474, 0.1514], ["H", "4c", 0.164, 0.1892, 0.5319], ["H", "4c", 0.1418, 0.2757, 0.8255], ["H", "4c", 0.1574, 0.9909, 0.0257], ["H", "4c", 0.1682, 0.6662, 0.9095], ["H", "4c", 0.1842, 0.9325, 0.5845], ["Sn", "2b", 0, 0.6874, 0.5], ["C", "2b", 0, 0.1714, 0.5], ["C", "2b", 0, 0.463, 0.5], ["C", "4c", 0.0683, 0.1013, 0.1612], ["C", "4c", 0.0901, 0.3887, 0.5143], ["C", "4c", 0.0912, 0.2439, 0.5166], ["C", "4c", 0.0913, 0.9236, 0.0141], ["C", "4c", 0.1236, 0.4186, 0.9706], ["C", "4c", 0.1613, 0.7923, 0.7273], ["C", "4c", 0.1741, 0.4636, 0.137], ["C", "4c", 0.1804, 0.3109, 0.9549], ["C", "4c", 0.2124, 0.7486, 0.8949], ["C", "4c", 0.2198, 0.8997, 0.7131], ["Cl", "4c", 0.1039, 0.6958, 0.3644]], "relaxed_in": "r²SCAN+rVV10", "starting_structure": "a measured one from the Crystallography Open Database"}, "values": {"mean_charges_e": {"N": -1.06, "H": 0.07, "Sn": 1.74, "C": -0.05, "Cl": -0.73}, "charges_of_unlike_sites_e": {"H1": 0.05, "H2": 0.08, "H3": 0.11, "H4": 0.08, "H5": 0.06, "H6": 0.09, "H7": 0.07, "H8": 0.06, "H9": 0.07, "H10": 0.07, "H11": 0.06, "H12": 0.07, "H13": 0.05, "H14": 0.05, "C1": -0.06, "C2": -0.38, "C3": 0.24, "C4": -0.05, "C5": -0.06, "C6": 0.23, "C7": -0.06, "C8": -0.38, "C9": -0.05, "C10": -0.08, "C11": -0.06, "C12": -0.04}, "mean_basin_volumes_Å3": {"N": 7.3, "H": 6.5, "Sn": 16.6, "C": 11.3, "Cl": 33.5}}, "ground_state": {"method": "r²SCAN+rVV10", "program": "our DFT code", "energy_above_hull_meV_per_atom": 161, "magnetic_order": "none"}, "notes_on_the_results": {"notes": ["The remaining notes are on the crystal's structure and ground state.", "Its volume ends 6% smaller than in the measured structure from which it began. The calculation leaves out thermal and zero-point expansion."]}, "run_times": {"this_property": ["Our DFT code, r²SCAN+rVV10 single point with Bader charges (53 atoms, 72 k-points): 35 s on 16 vCPUs (AMD EPYC)."]}}